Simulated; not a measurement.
{"formula": "PbTaSe2", "space_group": "P-6m2", "property": "relaxed structure and ground state", "method": {"name": "PBE", "program": "dft", "in_general": "The crystal is relaxed with density functional theory in a plane-wave PAW code, using PBE, a GGA functional, with spin. DFT starts from a learned potential's guess (PET-MAD or PET-OMat) where that lies near the starting structure, and from the starting structure too where the guess goes far. A few collinear magnetic orders are tried wherever a moment survives, and the relaxation keeps the starting symmetry unless such an order lowers it. All this is at 0 K, for perfectly ordered crystals, without zero-point energy, spin–orbit coupling, a Hubbard U or long-range dispersion forces."}, "structure": {"cell": {"a": 3.481, "c": 9.504}, "sites": [["Pb", "1a", 0, 0, 0], ["Ta", "1d", "1/3", "2/3", 0.5], ["Se", "2g", 0, 0, 0.3254]], "relaxed_in": "PBE", "starting_structure": "a measured one from the Crystallography Open Database", "before_relaxation": {"space_group": "P-6m2", "cell": {"a": 3.44, "c": 9.35}, "sites": [["Pb", "1a", 0, 0, 0], ["Ta", "1d", "1/3", "2/3", 0.5], ["Se", "2g", 0, 0, 0.31]]}}, "values": {"volume_Å3_per_atom": 24.94, "density_g_per_cm3": 9.09, "formation_energy_eV_per_atom": -0.66, "band_gap_eV": 0.0, "magnetic_order": "none"}, "measured": ["Measured at an unlisted temperature: a = 3.440 Å and c = 9.350 Å (Physica B and C (Netherland) 99, 121, 1980; COD 1537921). The relaxed volume is 4.1% larger. In the measured cell, the relaxed fractional coordinates put every atom within 0.15 Å of its measured place. One Pb atom's 2 nearest Se in the measured crystal lie at a mean of 2.90 Å, and in the relaxed one the same atoms lie at a mean of 3.09 Å. One Ta atom's 6 nearest Se in the measured crystal lie at a mean of 2.66 Å, and in the relaxed one the same atoms lie at a mean of 2.61 Å. Either the calculation or the measurement may be at fault, since published coordinates are often much less sure than the cell."], "notes_on_the_results": {"notes": ["Relaxed PbTaSe₂: space group P-6m2, 4 atoms in the primitive cell, 24.94 Å³ per atom, 9.09 g/cm³", "Neighbours: Pb has 2 Se at 3.09 Å (180° apart) and 6 Pb at 3.48 Å. Ta has 6 Se at 2.61 Å and 6 Ta at 3.48 Å [TaSe₆ trigonal prism]. Se has 3 Ta at 2.61 Å and 1 Pb at 3.09 Å.", "DFT ends in this structure both from the starting structure and from a learned potential's guess.", "Formation energy: −0.660 eV per atom, from fcc Pb (space group Fm-3m), bcc Ta (space group Im-3m) and trigonal Se (space group P3_121).", "Magnetism: no moments. No lower state came from starting with parallel spins.", "Band gap (PBE): none, so it is a metal. The density of states at the Fermi level, averaged over about 0.1 eV, is 0.48 per eV per atom."]}, "run_times": {"this_calculation": ["PBE single point, 5 runs (4 atoms): from 5 s (147 k-points, spin-polarised) to 7 s (400 k-points, spin-polarised, light settings) on 4 vCPUs (AMD EPYC), summing to 30 s.", "PBE relaxation, 3 runs (4 atoms, 5 steps): from 6 s (192 k-points) to 22 s (2,527 k-points) on 4 vCPUs (AMD EPYC), summing to 36 s.", "PBE single point with band energies (4 atoms, 484 k-points, bands at 184 k-points): 12 s on 4 vCPUs (AMD EPYC).", "Together these used 5.2 vCPU-minutes."]}}